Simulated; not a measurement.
{"formula": "CeB6", "space_group": "Pm-3m", "property": "relaxed structure and ground state", "method": {"name": "rev-vdW-DF2", "program": "VASP 6.6.1", "in_general": "The crystal is relaxed with density functional theory in VASP, a plane-wave PAW code, using rev-vdW-DF2, a nonlocal van der Waals functional, with spin. DFT starts from a learned potential's guess (PET-MAD or PET-OMat) where that lies near the starting structure, and from the starting structure too where the guess goes far. A few collinear magnetic orders are tried wherever a moment survives, and the relaxation keeps the starting symmetry unless such an order lowers it. All this is at 0 K, for perfectly ordered crystals, without zero-point energy, spin–orbit coupling or a Hubbard U. VASP gives the energies, forces and stresses, and our own optimiser moves the atoms and the cell, with the stress corrected for the finite cutoff.", "caveats": ["A partly filled f shell can have several states, which VASP didn't search, so this one may not be the lowest. We haven't tested this functional against measurements on such crystals."]}, "notes": ["Ce's 4f electrons are in the valence. Functionals often place such levels poorly, and we haven't tested rev-vdW-DF2 on them.", "A partly filled f shell can have several states, which VASP didn't search, so this one may not be the lowest. We haven't tested this functional against measurements on such crystals."], "caution": "Some of these results are doubtful; see the notes after them.", "values": {"volume_Å3_per_atom": 9.9, "density_g_per_cm3": 4.91, "formation_energy_eV_per_atom": -0.517, "band_gap_eV": 0.0, "magnetic_order": "ferromagnetic", "net_spin_moment_μB_per_formula_unit": 0.77, "largest_atomic_spin_moment_μB": 0.69}, "structure": {"cell": {"a": 4.107}, "sites": [["Ce", "1a", 0, 0, 0], ["B", "6f", 0.1982, 0.5, 0.5]], "relaxed_in": "rev-vdW-DF2", "starting_structure": "a measured one from the Crystallography Open Database", "before_relaxation": {"space_group": "Pm-3m", "cell": {"a": 4.141}, "sites": [["Ce", "1a", 0, 0, 0], ["B", "6f", 0.2011, 0.5, 0.5]]}}, "measured": ["Measured at 298 K: a = 4.141 Å (Tanaka and Ōnuki, Acta Crystallographica B, 2002; COD 2103136). The relaxed volume is 2.4% smaller. In the measured cell, the relaxed fractional coordinates put every atom within 0.02 Å of its measured place."], "notes_on_the_results": {"notes": ["Relaxed CeB₆: space group Pm-3m, 7 atoms in the primitive cell, 9.90 Å³ per atom, 4.91 g/cm³", "Neighbours: Ce has 24 B at 3.02 Å. B has 5 B (1 at 1.63 and 4 at 1.75 Å) and 4 Ce at 3.02 Å.", "Formation energy: −0.517 eV per atom, from fcc Ce (space group Fm-3m) and α-rhombohedral B (space group R-3m).", "Magnetism: undecided, since the lowest states are too close to rank with confidence. One has opposed spins and no net moment, and the results here are for another, which is ferromagnetic, with a net moment of 0.77 μB per formula unit (μ₀M = 0.130 T). The moments within atomic spheres, whose radii are about 0.4 of each atom's shortest bond and so grow with it, are Ce 0.69 μB.", "No state is clearly lower than this one, of those found from six collinear starts. On the structure relaxed from parallel spins, rougher runs with fewer k-points give the states these energies in meV per Ce, by the share of Ce–Ce pairs that are opposed: parallel, 0; 1/3 at 4.11 Å and 2/3 at 5.81 Å, +2.7; all at 4.11 Å and none at 5.81 Å, +9.2; 2/3 at 4.11 Å and 2/3 at 5.81 Å, +10.4. With the full k-points, and relaxed only where that promised a gain, the best other state lies 1.8 meV per Ce lower. That is within these runs' error, and here parallel spins are shown. The list leaves out further states, from +12.1 up.", "Band gap (rev-vdW-DF2): none, so it is a metal. The density of states at the Fermi level, averaged over about 0.1 eV, is 0.84 per eV per atom. Its spin polarisation is 75%, in favour of the majority spin."]}, "run_times": {"this_calculation": ["VASP, rev-vdW-DF2 single point, 11 runs: from 17 s (7 atoms, 5×5×5 k-mesh, spin-polarised, light settings) to 8.2 min (7 atoms, 864 k-points, spin-polarised) on 16 vCPUs, summing to 16 min.", "VASP, rev-vdW-DF2 single point (28 atoms, 128 k-points, spin-polarised, light settings): 3.5 min on 32 vCPUs (AMD EPYC).", "The learned potential PET-OMat, finite-difference Hessian to precondition DFT's relaxation (7 atoms): 9 s on 4 vCPUs (AMD EPYC).", "VASP, rev-vdW-DF2 relaxation (7 atoms, 7×7×7 k-mesh, spin-polarised, 3 steps): 70 s on 16 vCPUs (AMD EPYC).", "VASP, rev-vdW-DF2 single point with band energies (7 atoms, 864 k-points, bands at 78 k-points, spin-polarised): 89 s on 16 vCPUs (Intel Xeon).", "Together these used 6.8 vCPU-hours."]}}